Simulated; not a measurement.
{"material": "amorphous SiO₂/largely crystalline HfO₂ with an oxide layer of 75% Dy and 25% Ba", "family": "dipole layers between amorphous silica and largely crystalline hafnia", "design": {"dopant": "Dy", "codopant": "Ba", "share": 25}, "added_cations_1e14_per_cm2": {"Ba": 1.81, "Dy": 5.44}, "method": "Learned potentials made this structure. NEP89 quenched the two films, and PET-MAD relaxed them, and then, with every mass set to 25 u, melted the middle of the stack at 5000 K, held it at 3200 K for 4.5 ps, cooled it to 1400 K in 9 ps and then to 100 K, and relaxed it. r²SCAN in our DFT code at 500 eV (PAW, Γ point, dipole correction) then relaxed it for up to 12 steps, towards 0.12 eV/Å. Atoms tagged 0 stayed where the potentials put them, and those tagged 2 moved as one body. The undoped stacks' and crystalline oxides' values were calculated beforehand in our DFT code, with the same PAW files. A threshold shift is the vacuum step of a blank, which is the same stack with a layer of HfO₂, less this stack's. The learned potential is poor for open 4f shells, so it melted Y in place of Dy, and only the DFT relaxation tells the two apart. There Dy is trivalent, with its 4f electrons held in the core, so their levels are left out of the gap.", "check_against_measurements": "This method missed its check: for six elements, differences between mean shifts were 0.32 V off, where 0.25 was allowed and predicting no change gives 0.44. That supports a large change's direction, and not its size. The other quantities are unchecked. No measured shift was compared for Ba. Measured with Dy alone, in other stacks: about −0.25 V from a 1 nm cap, of which an unknown share reached the interface (Van Elshocht et al., Journal of Vacuum Science and Technology B 27, 209, 2009).", "limits": "There is no silicon channel, gate metal or fixed charge, and the layer was put at the interface by hand. The potentials have no explicit long-range electrostatics. PET-MAD's energies favour large dipoles more than r²SCAN's do, so it probably exaggerates differences between layers. The slab's free faces can set its gap. The melt's height is fixed by an assumed volume for each oxide, which the added thickness mostly repeats.", "note": "This is one small glass. Its step scatters from glass to glass by 0.6 to 1.2 V, depending on the layer, so only the mean of many is a prediction. A state's shares are as our DFT code divides it among the atoms, and another division would give other shares.", "caution": "Some of these results are doubtful; see the notes after them.", "zero_of_the_shifts": "The blank only adds HfO₂ to HfO₂, which should shift nothing, yet its vacuum step lies 0.26 ± 0.05 V from that of the stack with no layer, for an unknown cause. So the zero of these shifts is unsure by about that much, and those from the blank were mostly more negative than the measured ones.", "threshold_shift_of_all_cells_V": {"mean": -0.667, "standard_error": 0.075, "cells": 128, "mean_from_the_stack_with_no_layer": -0.402}, "r2SCAN": {"vacuum_step_hafnia_less_silica_eV": 0.435, "slab_gap_eV": 3.743, "highest_filled_state_shares": {"O": 0.95, "Si": 0.0, "Hf": 0.05, "Ba": 0.0, "Dy": 0.0}, "lowest_empty_state_shares": {"O": 0.69, "Si": 0.3, "Hf": 0.0, "Ba": 0.0, "Dy": 0.01}, "threshold_shift_V": -1.774, "largest_force_left_eV_per_angstrom": 0.075, "dopants": {"Ba": {"effective_coordination_number": 5.93, "oxygen_bond_angstrom": 2.733, "share_of_its_oxygens_on_Si": 0.47, "share_of_its_oxygens_on_Hf": 0.6}, "Dy": {"effective_coordination_number": 5.55, "oxygen_bond_angstrom": 2.289, "share_of_its_oxygens_on_Si": 0.48, "share_of_its_oxygens_on_Hf": 0.48}}, "Si_O_Si_bridges": 41, "oxygens_on_one_Si": 13, "O_O_bonds": 0}, "structure_from_the_learned_potentials": {"cell_angstrom": [10.5, 10.5, 30.0], "elements": "O Si O O O O Si O O O Si O O O Si O O Si O Si O Si O O O Si O Si Si O Si Si O O O O Si O O O O O Si O O O O O Si Si Si Si O O O O O O O O Si O O Si Si Si O O Si O Si O Hf O O O Hf Hf Hf O O O Hf Hf O O O Hf Hf O O Hf O O O O Hf O O Hf Hf Hf O O O O O O Hf O Hf O O O O O Hf O Hf Hf O Hf O Hf O O O O O O Hf O Hf O O O O O Hf Hf O O O O O O Ba O Dy O O Dy O Ba Dy Dy O Dy O O O Dy O", "tags": "1010111101100101101110101000101111011100001000010010101001000001011011002222222111221221121211111221122211222111212121212121212122112212121112111111111111111111111", "positions_angstrom": [[0.64, 6.87, 14.452], [9.276, 6.598, 9.067], [4.216, 8.803, 11.759], [2.996, 5.014, 5.35], [9.177, 0.429, 12.669], [9.647, 4.146, 13.824], [1.229, 2.3, 9.864], [7.038, 1.335, 11.576], [1.563, 6.036, 7.081], [9.311, 6.712, 10.681], [7.55, 0.597, 12.97], [9.256, 2.443, 7.634], [2.486, 1.594, 9.074], [2.117, 7.579, 16.566], [8.118, 1.306, 7.523], [6.662, 9.67, 12.904], [4.648, 5.252, 12.486], [5.619, 5.34, 8.621], [8.087, 6.05, 15.36], [5.852, 8.864, 11.723], [10.472, 9.026, 11.486], [3.418, 9.474, 7.604], [4.018, 2.455, 12.672], [8.483, 7.932, 8.548], [2.78, 4.432, 13.902], [4.455, 5.193, 6.053], [5.246, 6.572, 5.69], [1.819, 4.564, 6.417], [0.963, 6.557, 15.99], [4.248, 5.209, 7.711], [2.549, 1.793, 12.292], [3.116, 9.474, 10.721], [1.857, 2.862, 11.24], [2.05, 8.253, 10.542], [0.328, 7.123, 9.013], [6.303, 7.324, 11.765], [3.777, 7.527, 16.238], [2.722, 0.346, 11.499], [0.644, 3.569, 8.922], [4.739, 2.2, 7.767], [10.146, 8.079, 6.639], [4.772, 8.794, 7.028], [0.522, 7.614, 10.864], [6.522, 4.073, 8.102], [7.016, 1.912, 6.489], [3.622, 9.763, 9.207], [6.17, 6.789, 8.149], [6.122, 9.693, 10.334], [5.922, 2.996, 7.011], [5.887, 7.631, 6.775], [7.206, 0.398, 10.253], [8.675, 8.676, 7.123], [7.29, 1.319, 14.363], [8.685, 10.321, 7.172], [0.17, 1.132, 10.383], [0.257, 4.085, 6.314], [2.465, 3.141, 6.939], [8.613, 10.116, 10.262], [2.119, 8.528, 7.457], [7.323, 1.287, 8.938], [10.026, 3.853, 7.768], [3.101, 0.407, 6.871], [5.366, 3.873, 5.751], [6.082, 5.699, 11.768], [0.922, 7.451, 7.52], [9.831, 10.491, 11.235], [7.326, 5.071, 12.53], [9.201, 5.213, 8.168], [4.256, 3.915, 13.457], [5.695, 5.302, 10.214], [3.167, 1.871, 7.619], [7.318, 8.254, 6.285], [9.682, 2.412, 23.12], [8.328, 9.416, 24.581], [3.077, 5.912, 24.591], [8.327, 5.911, 24.582], [9.695, 5.911, 23.114], [7.026, 4.159, 24.22], [9.695, 9.413, 23.112], [9.589, 4.209, 19.108], [4.3, 0.937, 18.85], [3.71, 9.471, 20.81], [1.78, 7.661, 24.221], [7.032, 7.662, 24.212], [6.792, 4.271, 18.794], [8.269, 0.676, 22.631], [5.878, 2.414, 24.649], [2.986, 4.295, 17.163], [8.051, 7.764, 20.582], [3.019, 4.154, 22.64], [9.381, 2.51, 15.998], [1.773, 0.664, 24.228], [5.399, 3.664, 14.53], [1.679, 2.57, 20.857], [6.903, 6.024, 20.587], [9.108, 7.424, 18.94], [2.874, 7.49, 20.559], [0.625, 2.412, 24.65], [5.548, 4.16, 22.836], [5.811, 2.367, 18.795], [2.928, 4.136, 20.529], [4.443, 5.912, 23.118], [0.299, 4.159, 22.838], [5.887, 5.917, 24.64], [10.296, 6.668, 17.1], [9.486, 2.356, 20.981], [3.032, 7.664, 22.636], [5.547, 0.666, 22.836], [4.431, 2.413, 23.127], [1.54, 0.843, 19.098], [3.011, 0.908, 20.442], [4.241, 5.783, 20.947], [5.888, 9.41, 24.642], [3.817, 7.47, 14.629], [5.558, 7.664, 22.824], [9.358, 9.443, 20.975], [7.026, 0.665, 24.219], [7.029, 2.366, 20.458], [4.442, 9.414, 23.12], [8.265, 7.297, 16.944], [3.069, 2.415, 24.609], [0.258, 2.449, 19.407], [8.27, 4.153, 22.632], [8.054, 4.2, 20.439], [0.636, 5.916, 24.645], [9.458, 5.943, 21.006], [3.076, 9.415, 24.592], [4.244, 2.485, 20.982], [0.299, 0.666, 22.837], [3.018, 0.676, 22.641], [5.503, 5.877, 19.079], [6.618, 7.298, 18.123], [1.774, 4.159, 24.227], [8.319, 2.414, 24.6], [1.422, 5.007, 16.107], [0.31, 7.663, 22.827], [9.392, 1.026, 18.737], [8.282, 7.664, 22.627], [8.14, 0.564, 20.366], [0.17, 6.03, 19.355], [1.672, 5.742, 20.76], [0.635, 9.409, 24.643], [2.709, 2.621, 16.297], [6.351, 2.31, 16.86], [8.543, 9.179, 16.523], [0.875, 6.463, 11.91], [0.478, 9.456, 17.862], [1.638, 4.181, 18.721], [0.742, 3.104, 14.902], [4.249, 4.064, 18.818], [6.817, 9.308, 20.478], [7.668, 3.753, 14.927], [4.195, 7.477, 19.126], [4.484, 1.056, 15.316], [9.311, 6.062, 13.191], [8.122, 0.926, 16.75], [6.892, 0.528, 18.648], [5.274, 9.378, 18.814], [4.437, 8.915, 16.769], [1.714, 1.579, 13.627], [4.197, 6.03, 16.9], [2.675, 6.485, 13.184], [1.291, 7.787, 19.44]]}, "structure_after_r2SCAN": {"cell_angstrom": [10.5, 10.5, 30.0], "elements": "O Si O O O O Si O O O Si O O O Si O O Si O Si O Si O O O Si O Si Si O Si Si O O O O Si O O O O O Si O O O O O Si Si Si Si O O O O O O O O Si O O Si Si Si O O Si O Si O Hf O O O Hf Hf Hf O O O Hf Hf O O O Hf Hf O O Hf O O O O Hf O O Hf Hf Hf O O O O O O Hf O Hf O O O O O Hf O Hf Hf O Hf O Hf O O O O O O Hf O Hf O O O O O Hf Hf O O O O O O Ba O Dy O O Dy O Ba Dy Dy O Dy O O O Dy O", "tags": "1010111101100101101110101000101111011100001000010010101001000001011011002222222111221221121211111221122211222111212121212121212122112212121112111111111111111111111", "positions_angstrom": [[0.741, 6.836, 14.23], [9.276, 6.598, 9.067], [4.302, 8.826, 11.741], [2.996, 5.014, 5.35], [9.262, 0.314, 12.607], [9.702, 4.041, 13.687], [1.231, 2.296, 9.861], [7.114, 1.264, 11.554], [1.563, 6.036, 7.081], [9.261, 6.654, 10.658], [7.647, 0.512, 12.927], [9.256, 2.443, 7.634], [2.486, 1.594, 9.074], [2.242, 7.568, 16.324], [8.118, 1.306, 7.523], [6.765, 9.59, 12.86], [4.697, 5.149, 12.412], [5.619, 5.34, 8.621], [8.187, 5.986, 15.179], [5.928, 8.807, 11.69], [10.562, 8.974, 11.336], [3.418, 9.474, 7.604], [4.065, 2.338, 12.567], [8.483, 7.932, 8.548], [2.818, 4.315, 13.737], [4.455, 5.193, 6.053], [5.246, 6.572, 5.69], [1.819, 4.564, 6.417], [1.078, 6.551, 15.77], [4.248, 5.209, 7.711], [2.567, 1.713, 12.264], [3.168, 9.421, 10.724], [1.859, 2.818, 11.245], [2.182, 8.122, 10.556], [0.328, 7.123, 9.013], [6.33, 7.257, 11.744], [3.901, 7.509, 15.985], [2.676, 0.271, 11.46], [0.644, 3.569, 8.922], [4.739, 2.2, 7.767], [10.146, 8.079, 6.639], [4.772, 8.794, 7.028], [0.617, 7.545, 10.806], [6.522, 4.073, 8.102], [7.016, 1.912, 6.489], [3.622, 9.763, 9.207], [6.17, 6.789, 8.149], [6.205, 9.616, 10.286], [5.922, 2.996, 7.011], [5.887, 7.631, 6.775], [7.257, 0.346, 10.223], [8.675, 8.676, 7.123], [7.401, 1.253, 14.302], [8.685, 10.321, 7.172], [0.183, 1.111, 10.318], [0.257, 4.085, 6.314], [2.465, 3.141, 6.939], [8.674, 10.088, 10.174], [2.119, 8.528, 7.457], [7.323, 1.287, 8.938], [10.026, 3.853, 7.768], [3.101, 0.407, 6.871], [5.366, 3.873, 5.751], [6.126, 5.635, 11.743], [0.922, 7.451, 7.52], [9.893, 10.434, 11.154], [7.373, 4.972, 12.445], [9.201, 5.213, 8.168], [4.306, 3.799, 13.349], [5.7, 5.282, 10.192], [3.167, 1.871, 7.619], [7.318, 8.254, 6.285], [9.801, 2.434, 22.842], [8.446, 9.438, 24.303], [3.195, 5.934, 24.313], [8.446, 5.934, 24.304], [9.814, 5.933, 22.836], [7.144, 4.182, 23.942], [9.814, 9.435, 22.834], [9.7, 4.221, 18.831], [4.408, 0.953, 18.534], [3.822, 9.491, 20.493], [1.899, 7.684, 23.943], [7.151, 7.685, 23.934], [6.906, 4.307, 18.556], [8.387, 0.698, 22.352], [5.996, 2.436, 24.371], [3.12, 4.305, 16.929], [8.154, 7.783, 20.32], [3.138, 4.176, 22.362], [9.519, 2.485, 15.906], [1.891, 0.686, 23.95], [5.447, 3.558, 14.417], [1.794, 2.579, 20.569], [7.01, 6.047, 20.354], [9.215, 7.431, 18.675], [2.966, 7.51, 20.286], [0.743, 2.434, 24.372], [5.666, 4.182, 22.558], [5.929, 2.394, 18.589], [3.031, 4.152, 20.267], [4.561, 5.934, 22.84], [0.418, 4.182, 22.56], [6.006, 5.939, 24.362], [10.4, 6.675, 16.851], [9.607, 2.377, 20.705], [3.15, 7.686, 22.358], [5.665, 0.688, 22.558], [4.549, 2.436, 22.849], [1.657, 0.854, 18.802], [3.126, 0.929, 20.141], [4.349, 5.803, 20.674], [6.007, 9.433, 24.364], [3.923, 7.406, 14.375], [5.676, 7.686, 22.546], [9.474, 9.456, 20.693], [7.144, 0.687, 23.941], [7.155, 2.391, 20.21], [4.561, 9.436, 22.842], [8.359, 7.297, 16.736], [3.187, 2.437, 24.331], [0.362, 2.451, 19.129], [8.388, 4.175, 22.354], [8.182, 4.23, 20.179], [0.754, 5.938, 24.367], [9.57, 5.962, 20.727], [3.195, 9.437, 24.314], [4.371, 2.497, 20.68], [0.417, 0.689, 22.559], [3.136, 0.698, 22.363], [5.609, 5.897, 18.865], [6.717, 7.352, 17.922], [1.893, 4.181, 23.949], [8.438, 2.436, 24.322], [1.541, 5.009, 15.886], [0.428, 7.685, 22.549], [9.501, 1.0, 18.504], [8.401, 7.686, 22.349], [8.252, 0.565, 20.124], [0.291, 6.036, 19.096], [1.78, 5.761, 20.498], [0.753, 9.432, 24.365], [2.83, 2.617, 16.11], [6.544, 2.385, 16.657], [8.631, 9.154, 16.272], [0.904, 6.301, 11.739], [0.59, 9.461, 17.581], [1.756, 4.214, 18.463], [0.813, 3.073, 14.797], [4.374, 4.078, 18.565], [6.919, 9.324, 20.237], [7.728, 3.699, 14.886], [4.266, 7.472, 18.84], [4.599, 0.988, 15.287], [9.35, 5.951, 13.075], [8.234, 0.891, 16.584], [6.978, 0.539, 18.412], [5.372, 9.374, 18.586], [4.56, 8.902, 16.498], [1.743, 1.48, 13.591], [4.339, 6.027, 16.633], [2.718, 6.363, 13.017], [1.389, 7.802, 19.165]]}, "notes_on_the_results": {"known_limit": "Where our DFT code holds a lanthanide's 4f shell in the core, it uses pslibrary's PAW files with an added f projector. That projector was set by agreement with VASP, so a repeat in VASP isn't wholly independent. "}, "run_times": ["melt and quench of 2 cells with the learned potential PET-MAD, 64 runs (163 atoms): 2,041 to 4,757 s each on 4 vCPUs (AMD EPYC, Intel Xeon).", "r²SCAN relaxation in our DFT code, 128 runs (163 atoms): 119 to 1,450 s each on 16 vCPUs (AMD EPYC, Intel Xeon).", "HSE06 single point in our DFT code, 4 runs (163 atoms): 458 to 1,595 s each on 16 vCPUs (AMD EPYC, Intel Xeon)."]}